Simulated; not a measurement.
{"formula": "Mg3V2O8", "space_group": "Cmce", "property": "Seebeck coefficient against doping and temperature", "of": {"carriers": "electrons"}, "method": {"name": "Boltzmann equation at a constant relaxation time, on HSE06's bands with spin–orbit coupling, as our own script fitted them to its levels and r²SCAN's", "program": "The DFT code and BoltzTraP2 26.3.1", "known_error": "In our only tests with gaps over 1 eV in r²SCAN, on three oxides and TiCoSb, whose gaps reach 2.2 eV, it fell short of all 14 measured coefficients, typically by a third. Our checks add no k-points between the lines that a note describes, so a value can occasionally be off by several times what they show, above all where many bands cross near an edge, as in a supercell."}, "notes": ["Each mass is that of one parabolic band with as many electrons and the same conductivity or Seebeck coefficient.", "The values without an axis are for grains of all orientations side by side.", "While one sign of carrier conducts, the coefficient depends on how the relaxation time changes with energy, and not on its length. The second set of values has scattering in proportion to the density of states, which in doped crystals missed measurements by more, nearly always falling short, and sometimes had the wrong sign.", "Doping only moves the Fermi level in the static crystal's bands, which is crude at 10²¹ per cm³. Phonon drag and polarons are left out, and whether the crystal can be so doped or so heated isn't calculated.", "The remaining notes are on the crystal's structure and ground state.", "In our tests on thirteen oxides of pentavalent V, the gap in r²SCAN was from 13% narrower than the measured one to 30% wider, and more often wider."], "caution": "Some of these results are doubtful; see the notes after them.", "values": {"net_doping_per_cm3": [1e+18, 1e+19, 1e+20, 1e+21], "seebeck_coefficient_microvolt_per_K": {"300 K": [-756, -558, -360, -169], "600 K": [-835, -636, -438, -242], "900 K": [-874, -675, -477, -279]}, "seebeck_coefficient_with_scattering_by_density_of_states_microvolt_per_K": {"300 K": [-713, -515, -316, -118], "600 K": [-789, -590, -392, -195], "900 K": [-838, -640, -441, -244]}, "seebeck_coefficient_by_axis_microvolt_per_K": {"a": {"300 K": [-772, -574, -377, -188], "600 K": [-842, -644, -446, -248], "900 K": [-872, -673, -475, -276]}, "b": {"300 K": [-750, -552, -353, -153], "600 K": [-829, -630, -432, -237], "900 K": [-886, -688, -490, -294]}, "c": {"300 K": [-747, -549, -351, -159], "600 K": [-830, -632, -434, -238], "900 K": [null, null, null, null]}}, "conductivity_over_relaxation_time_1e18_per_ohm_m_s": {"300 K": [0.0043, 0.043, 0.42, 3.8], "600 K": [0.0024, 0.024, 0.24, 2.2], "900 K": [0.0016, 0.016, 0.16, 1.6]}, "conductivity_over_relaxation_time_by_axis_1e18_per_ohm_m_s": {"a": {"300 K": [0.0044, 0.044, 0.44, 4.1], "600 K": [0.0028, 0.028, 0.28, 2.6], "900 K": [0.0019, 0.019, 0.19, 1.8]}, "b": {"300 K": [0.0015, 0.015, 0.15, 1.3], "600 K": [0.00079, 0.0079, 0.079, 0.72], "900 K": [0.00054, 0.0054, 0.054, 0.51]}, "c": {"300 K": [0.0069, 0.069, 0.68, 5.9], "600 K": [0.0037, 0.037, 0.36, 3.4], "900 K": [null, null, null, null]}}, "fermi_level_above_the_conduction_band_bottom_eV": {"300 K": [-0.17, -0.11, -0.05, 0.01], "600 K": [-0.41, -0.29, -0.17, -0.05], "900 K": [-0.67, -0.49, -0.31, -0.13]}, "conductivity_mass_in_electron_masses": {"300 K": [6.6, 6.6, 6.6, 7.4], "600 K": [12, 12, 12, 13], "900 K": [17, 17, 17, 18]}, "seebeck_mass_in_electron_masses": {"300 K": [7.7, 7.7, 7.6, 7.3], "600 K": [7.0, 7.0, 7.0, 6.9], "900 K": [6.3, 6.3, 6.3, 6.2]}, "highest_power_factor_over_relaxation_time_1e10_W_per_m_K2_s": {"300 K": 11, "600 K": 13, "900 K": 12}, "doping_at_that_power_factor_per_cm3": {"300 K": 9e+20, "600 K": 1e+21, "900 K": 1e+21}, "seebeck_coefficient_at_that_power_factor_microvolt_per_K": {"300 K": -178, "600 K": -242, "900 K": -279}, "gap_of_these_bands_eV": 4.96}, "structure": {"cell": {"a": 6.032, "b": 11.436, "c": 8.292}, "sites": [["Mg", "4a", 0, 0, 0], ["Mg", "8e", 0.25, 0.1357, 0.25], ["V", "8f", 0, 0.1203, 0.6197], ["O", "8f", 0, 0.0024, 0.2458], ["O", "8f", 0, 0.2482, 0.7262], ["O", "16g", 0.2285, 0.1176, 0.501]], "relaxed_in": "r²SCAN", "starting_structure": "a calculated one from the Materials Project"}, "ground_state": {"method": "r²SCAN", "program": "dft", "energy_above_hull_meV_per_atom": 0, "magnetic_order": "none"}, "notes_on_the_results": {"notes": ["The electrons are so heavy that they may hop rather than move in bands, which the calculation assumes.", "The bands are r²SCAN's, corrected by a fit to HSE06's own levels at 38 k-points. Near the edges the fit misses a point that is left out of it by about 2 meV, on average.", "The bands have a gap of 4.96 eV, against a gap of 3.72 eV in r²SCAN with spin–orbit coupling.", "Within 0.3 eV of their bottom, the conduction bands have minima at a point near k = (0.19, 0.86, 0) (2 valleys), at the zone-boundary point k = (0, 1, 0.5) (one valley, 0.09 eV higher), at the zone-boundary point k = (0.5, 0.5, 0) (2 valleys, 0.12 eV higher), at the zone-boundary point k = (0, 0, 0.5) (one valley, 0.14 eV higher) and further off at other points. Here k is in the reciprocal axes of the conventional cell. Valleys with a barrier of under 15 meV between them count as one. Where two bands cross, the interpolation can make the crossing look like a valley.", "The sums count the calculated bands' states within 1.2 eV of the band edges, with BoltzTraP2's limit on the Fermi function's argument (fd._FD_XMAX) set to 60. For the second set, our script finds the mean squared velocity at each energy in bins of 0.005 meV, on up to eight randomly shifted k-meshes.", "BoltzTraP2 interpolated the bands from 198 k-points that symmetry leaves distinct, and misses further points near the edges by about 3 meV. The crystal's lattice planes lie up to 8.3 Å apart, so each k-point near a band edge was put on a line of 16 across the zone, at right angles to those planes. As a check, the sums were repeated with lines of half as many, and with a Fourier series that is smoother from one line to the next, each time with other random shifts. That changes the given tables of Seebeck coefficients and conductivities by 4% or less, with a coefficient's size taken as at least 86 μV/K and at most 500. Any that it changes by over 5%, or doesn't give, is null, as is an axis's coefficient wherever its conductivity is. So is any mass or power factor that rests on one, or itself changes by over 10%, or whose best doping isn't settled.", "The highest power factor is sought among the dopings of 10¹⁷ to 10²¹ per cm³ that give the coefficient the carriers' own sign, and leave the Fermi level within 0.5 eV of the gap. At 600 and 900 K it is still rising at one of those limits.", "The remaining notes are on the crystal's structure and ground state.", "Learned potentials relaxed some other structures of this formula and put them higher, and DFT didn't calculate them, so one may still be lower."]}, "run_times": {"this_property": ["r²SCAN+SOC single point with band energies, 6 runs (26 atoms, 45 k-points): from 14 s (bands at 8 k-points) to 2.5 min (bands at 49 k-points) on 16 vCPUs, summing to 5.7 min.", "Gaussian-process model of a hybrid's correction to the bands, 3 runs: 1 to 2 s each on 4 vCPUs (AMD EPYC), summing to 4 s.", "HSE06+SOC single point with band energies, 5 runs (26 atoms, 18 k-points, bands at 6 k-points, light settings): 98 s to 2.0 min each on 32 vCPUs (AMD EPYC), summing to 8.6 min.", "BoltzTraP2, band interpolation and Boltzmann transport, 3 runs (26 atoms, 25 bands): from 50 s (198 irreducible k-points) to 60 s (104 irreducible k-points) on 4 vCPUs (Intel Xeon), summing to 2.8 min.", "BoltzTraP2, band interpolation and search for valleys (26 atoms, 25 bands, 56 irreducible k-points): 4 s on 4 vCPUs (Intel Xeon).", "Together these used 6.3 vCPU-hours."]}}